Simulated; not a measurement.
{"formula": "RbTlAl2Br8", "space_group": "R-3", "property": "Bader charges", "method": {"name": "r²SCAN+rVV10, with Bader's analysis of the density", "program": "our DFT code", "known_error": "In our tests on over 100 crystals, our DFT code's and VASP's mean charges of an element differed by 0.01 e in the median, and by about 0.3 e at most, in perchlorates, where our DFT code's match a calculation with all the electrons."}, "notes": ["A Bader charge is not an oxidation state: in a salt it's usually smaller, and in an alloy it also counts how the atoms share the space.", "Our own script averages the atoms' charges, and gives any maximum of the density on a bond between two like atoms of a non-metal or metalloid to those atoms.", "The values leave out spin–orbit coupling.", "The remaining notes are on the crystal's structure and ground state.", "Without spin–orbit coupling, the gap in r²SCAN+rVV10 of a halide of Tl or Pb is typically about 10% too narrow.", "With spin–orbit coupling a gap in r²SCAN+rVV10 is usually too narrow, so it needn't be nearer the real one than the gap without."], "structure": {"cell": {"a": 7.024, "c": 28.645}, "sites": [["Rb", "3a", 0, 0, 0], ["Tl", "3b", 0, 0, 0.5], ["Al", "6c", 0, 0, 0.2581], ["Br", "6c", 0, 0, 0.3384], ["Br", "18f", -0.0038, 0.394, 0.4357]], "relaxed_in": "r²SCAN+rVV10", "starting_structure": "a calculated one from the Alexandria database"}, "values": {"mean_charges_e": {"Rb": 0.88, "Tl": 0.74, "Al": 2.36, "Br": -0.79}, "mean_basin_volumes_Å3": {"Rb": 30.8, "Tl": 33.8, "Al": 5.3, "Br": 41.5}}, "ground_state": {"method": "r²SCAN+rVV10", "program": "our DFT code", "energy_above_hull_meV_per_atom": 8, "magnetic_order": "none"}, "run_times": {"this_property": ["Our DFT code, r²SCAN+rVV10 single point with Bader charges (12 atoms, 108 k-points): 12 s on 16 vCPUs (Intel Xeon)."]}}